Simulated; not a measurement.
{"series": "Capture at the levels of N_O–v_O in wurtzite ZnO", "what_changes": "the charge", "about": "These values are gathered from the members' own records, and the series may have further members that aren't given here. A pair of members is compared in the methods that have both. The methods disagree on it if two put it in opposite orders, each by more than any stated margin, and it's otherwise too close to tell if one is within that margin. Signs are counted likewise. A percentage is null where the mean size is within the margin. Agreement between methods doesn't show that they're right.", "quantities": [{"quantity": "the level above the valence band, in eV", "methods_and_checks": ["DFT, in supercells of 120 to 224 sites, with the screened hybrid HSE06, r²SCAN with 1/ε∞ of exact exchange (DD-r²SCAN), the middle-range hybrid HISS and plain r²SCAN. Each has its own band edges and its own curves, along the line between the two charges' minima. A small v is a vacancy. HSE06's levels passed their lab check, missing 55 measured ones, mostly in Si, Ge and GaN, by 0.13 eV on average (10% of the gap), while HISS's and r²SCAN's failed it. HSE06's differences within a host missed by 0.14 eV, nearly their own mean size, its only three in oxides were about 0.4 eV too shallow, and no gate oxide or silicon nitride was checked."], "members": [{"member": "(+2/+1)", "note": "It's outside the gap in r²SCAN.", "HSE06": 0.54, "DD-r²SCAN": 1.08}, {"member": "(+1/0)", "note": "0 is never the stable charge. Its own record has further notes. It's outside the gap in r²SCAN.", "HSE06": 2.38, "DD-r²SCAN": 2.88, "HISS": 3.04, "r²SCAN": 1.4}, {"member": "(0/-1)", "note": "0 is never the stable charge.", "HSE06": 1.94, "DD-r²SCAN": 2.49, "HISS": 2.61, "r²SCAN": 0.97}]}, {"quantity": "the mean of the two charges' relaxation energies, in eV", "methods_and_checks": ["DFT, in supercells of 120 to 224 sites, with the screened hybrid HSE06, r²SCAN with 1/ε∞ of exact exchange (DD-r²SCAN), the middle-range hybrid HISS and plain r²SCAN. Each has its own band edges and its own curves, along the line between the two charges' minima. A small v is a vacancy. These missed their lab check: 20 in HSE06, mostly in GaN, were too large by 0.17 eV on average (53% of their mean), as an offset and not a factor, though changes within a host were good to 28%."], "members": [{"member": "(+2/+1)", "note": "r²SCAN's rests on an extended curve.", "HSE06": 0.68, "DD-r²SCAN": 0.76, "HISS": 0.85, "r²SCAN": 0.44}, {"member": "(+1/0)", "note": "0 is never the stable charge. Its own record has further notes. HSE06's, DD-r²SCAN's, HISS's and r²SCAN's rest on an extended curve.", "DD-r²SCAN": 1.14, "HISS": 1.21}, {"member": "(0/-1)", "note": "0 is never the stable charge.", "HSE06": 0.91, "DD-r²SCAN": 0.99, "HISS": 1.09, "r²SCAN": 0.73}]}, {"quantity": "the classical barrier to capturing an electron, in eV, where the level is in the gap and the curves give one under 2.5", "methods_and_checks": ["DFT, in supercells of 120 to 224 sites, with the screened hybrid HSE06, r²SCAN with 1/ε∞ of exact exchange (DD-r²SCAN), the middle-range hybrid HISS and plain r²SCAN. Each has its own band edges and its own curves, along the line between the two charges' minima. A small v is a vacancy. These missed their lab check: half of 16 in HSE06 were 0.12 to 2.3 eV where the measured activation energy is under 0.09, so a high one doesn't show that the real capture is slow."], "members": [{"member": "(+2/+1)"}, {"member": "(+1/0)", "note": "0 is never the stable charge. Its own record has further notes. HSE06's, DD-r²SCAN's and HISS's rest on an extended curve.", "DD-r²SCAN": 0.09}, {"member": "(0/-1)", "note": "0 is never the stable charge.", "HSE06": 0.04, "DD-r²SCAN": 0.01, "HISS": 0.02, "r²SCAN": 0.09}]}, {"quantity": "the classical barrier to capturing a hole, in eV, where the level is in the gap and the curves give one under 2.5", "methods_and_checks": ["DFT, in supercells of 120 to 224 sites, with the screened hybrid HSE06, r²SCAN with 1/ε∞ of exact exchange (DD-r²SCAN), the middle-range hybrid HISS and plain r²SCAN. Each has its own band edges and its own curves, along the line between the two charges' minima. A small v is a vacancy. These missed their lab check: half of 16 in HSE06 were 0.12 to 2.3 eV where the measured activation energy is under 0.09, so a high one doesn't show that the real capture is slow."], "members": [{"member": "(+2/+1)", "HSE06": 0.0, "DD-r²SCAN": 0.06, "HISS": 0.03}, {"member": "(+1/0)", "note": "0 is never the stable charge. Its own record has further notes."}, {"member": "(0/-1)", "note": "0 is never the stable charge. HSE06's, DD-r²SCAN's, HISS's and r²SCAN's rest on an extended curve.", "r²SCAN": 0.08}]}]}